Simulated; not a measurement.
{"material": "ZrO2 with Ba on 3.12% of the cation sites and compensating vacancies on 1.56% of the O sites, as a (001) film at 0% biaxial strain", "wanted": "its permittivity, stiffness and piezoelectric constants", "series": ["Fluorite oxides with 1 Ba on cation sites and 1 anion vacancy, in a cell of 32 formula units, as a (001) film at 0% strain: the host changes", "ZrO2 with 1 X on cation sites and 1 anion vacancy, in a cell of 32 formula units, as a (001) film at 0% strain: the element X changes", "ZrO2 with n Ba on cation sites and n anion vacancies, in a cell of 32 formula units, as a (001) film at 0% strain: the number n changes", "ZrO2 with 1 Ba on cation sites and 1 anion vacancy, in a cell of 32 formula units, as a (001) film: the strain changes"], "method": "Plane-wave PAW DFT in our DFT code, at 0 K, in a neutral periodic cell of 32 formula units, Zr31BaO63, with a smooth cutoff centred at 570 eV (510 in HSE06). Structures were searched with the learned potential PET-MAD, and relaxed on the forces of r²SCAN+rVV10. The cations are in one fixed quasi-random arrangement. Vacancies and guest anions are on the lowest sites that a search of each stress-free phase found. The search for the tetragonal phase leans against forms in which Hf and Zr lose their eighth bond, so such a form can lie lower. The film is a bulk cell with no surfaces, whose plane is held at this strain from the same composition's stress-free polar phase (positive is tensile). It can stretch and shear out of that plane. The other phases are clamped to that plane, each in the lowest of the orientations that fit it best. One that wasn't found may last in an orientation that fits less well. Values in r²SCAN, PBEsol and LDA are each relaxed again in that functional, on its own lattice. Gaps are between the last filled and the first empty level on four k-points that include Γ, after a search for lower electronic states, and HSE06's are on the r²SCAN+rVV10 structures. Optical permittivities and Born charges are by perturbation theory, on k-points that our DFT code refines. The ions' harmonic response, the stiffness and the Berry phases are by finite differences on the k-point (¼, ¼, ¼).", "definitions": "Permittivities are relative and at fixed strain, stiffnesses are at fixed field, and piezoelectric constants are the proper ones. All are those of one domain, with no part from moving walls, hopping defects or a change of phase. Axes 1, 2 and 3 are x, y and z, which lie along or near each cell's a, b and c. In the polar phase a is the long axis, and c points along the polarisation as counted from the fluorite structure. The tetragonal phase has a cell like the fluorite's, and its fourfold axis is that of its largest shift, which is usually a. d33f is along the normal of the film, with the plane across it clamped. A mean is a third of the trace. Stiffnesses are the slopes of the stress in the strained state, and C13 is that of σ3. The effective polar frequency is that at which one vibration with all the Born charges' strength would give the ions' part of the permittivity. The shifts are means along axis 3, for a field or a strain along it, and linearity is tested only there. Coordinations are Hoppe's effective ones.", "known_errors": ["Mean errors of r²SCAN+rVV10 against measurements at room temperature, with marks that were set beforehand: monoclinic and polar fluorites' static permittivity, 17% on 4 values (mark 25%); bulk yttria-stabilised zirconia's static permittivity, 21% on 4 values (mark 20%) and 44% on 1 change with doping, which misses; doped tetragonal and cubic films' static permittivity, 41% on 6 values (mark 25%), which misses; yttria-stabilised zirconia's optical permittivity, 9% on 1 value (mark 10%).", "For HfO2 and its alloys alone, the sizes were off by these amounts: static permittivity −31 to +145% (8 values).", "For ZrO2 and its alloys alone, the sizes were off by these amounts: static permittivity −11 to +27% (6 values); optical permittivity +9% (1 value).", "Laboratories differ by up to about half on these permittivities. Stiffnesses, piezoelectric constants, strained films and uncompensated vacancies weren't checked against measurements.", "Against denser k-meshes, in one or two doped cells, the semilocal permittivities, stiffnesses and e33 moved by 0.2% at most, and the shears' e by under 2%, but the one k-point splits tetragonal HfO2's two equal principal values by up to 6%.", "In 16 polar cells VASP, along our DFT code's patterns of shifts, differed on average by 2.9% in the ions' part of ε33, 3.7% in e33 and 0.6% in C33.", "In 3 doped hafnias, the standard deviation between two or three quasi-random arrangements was 0 to 2% in the monoclinic phase's mean static permittivity, 1 to 5% in the polar one's, 18 to 39% in the tetragonal one's and 7 to 43% in e33.", "In 5 doped zirconias, the standard deviation between two or three quasi-random arrangements was 0 to 1% in the monoclinic phase's mean static permittivity, 1 to 10% in the polar one's, 2 to 7% in the tetragonal one's and 3 to 32% in e33."], "doubts": ["Some of these results are doubtful; see the notes after them."], "phases": {"polar orthorhombic (Pca2₁)": {"mean_static_permittivity": {"r²SCAN+rVV10": 25.3, "r²SCAN": 26.2, "PBEsol": 26.7, "LDA": 24.9}, "static_permittivity_normal_to_the_film": {"r²SCAN+rVV10": 27.7, "r²SCAN": 28.6, "PBEsol": 28.5, "LDA": 26.8}, "static_permittivity_11_22_33": {"r²SCAN+rVV10": [21.9, 26.4, 27.7], "r²SCAN": [22.5, 27.5, 28.6], "PBEsol": [23.2, 28.3, 28.5], "LDA": [21.7, 26.2, 26.8]}, "mean_optical_permittivity": {"r²SCAN+rVV10": 5.03, "r²SCAN": 5.0, "PBEsol": 5.48, "LDA": 5.47}, "e33_C_per_m2": {"r²SCAN+rVV10": -1.61, "r²SCAN": -1.42, "PBEsol": -1.52, "LDA": -1.81}, "e31_C_per_m2": {"r²SCAN+rVV10": -1.63, "r²SCAN": -1.91, "PBEsol": -1.52, "LDA": -1.16}, "e32_C_per_m2": {"r²SCAN+rVV10": -2.05, "r²SCAN": -2.04, "PBEsol": -1.94, "LDA": -1.91}, "e15_C_per_m2": {"r²SCAN+rVV10": -0.26, "r²SCAN": -0.33, "PBEsol": -0.26, "LDA": -0.17}, "e24_C_per_m2": {"r²SCAN+rVV10": 0.64, "r²SCAN": 0.64, "PBEsol": 0.69, "LDA": 0.69}, "d33f_pm_per_V": {"r²SCAN+rVV10": -4.6, "r²SCAN": -4.01, "PBEsol": -4.48, "LDA": -5.18}, "C11_C22_C33_GPa": {"r²SCAN+rVV10": [356, 349, 351], "r²SCAN": [333, 350, 356], "PBEsol": [345, 339, 341], "LDA": [380, 354, 349]}, "C23_C13_C12_GPa": {"r²SCAN+rVV10": [115, 104, 134], "r²SCAN": [116, 97, 123], "PBEsol": [114, 106, 133], "LDA": [119, 121, 152]}, "C44_C55_C66_GPa": {"r²SCAN+rVV10": [85, 83, 113], "r²SCAN": [83, 76, 108], "PBEsol": [79, 78, 107], "LDA": [84, 86, 116]}, "gap_eV": {"r²SCAN+rVV10": 4.21, "r²SCAN": 4.22, "PBEsol": 3.7, "LDA": 3.7, "HSE06": 5.29}, "lattice_constants_A": {"r²SCAN+rVV10": [5.291, 5.062, 5.11], "r²SCAN": [5.308, 5.074, 5.125], "PBEsol": [5.276, 5.052, 5.098], "LDA": [5.232, 5.017, 5.056]}, "what_explains_them_in_r²SCAN+rVV10": {"angles_deg": [90.1, 90.2, 90.0], "volume_per_cation_site_A3": 34.22, "density_g_per_cm3": 6.025, "by_element": {"Ba": {"coordination": 7.0, "bond_A": 2.6, "bader_charge_e": 1.53, "mean_born_charge_e": 2.86, "shift_against_O_pm_per_MV_per_cm": 0.6, "shift_against_O_pm_per_percent_of_strain": -1.81}, "Zr": {"coordination": 6.6, "bond_A": 2.144, "bader_charge_e": 2.68, "mean_born_charge_e": 5.35, "shift_against_O_pm_per_MV_per_cm": 0.96, "shift_against_O_pm_per_percent_of_strain": -1.19}, "O": {"coordination": 3.3, "bond_A": 2.143, "bader_charge_e": -1.34, "mean_born_charge_e": -2.68}}, "mean_stress_in_the_plane_GPa": 0.0, "anions'_mean_polar_shift_A": 0.291, "vacancies'_and_guest_anions'_sites": [{"what": "anion vacancy", "bonded_sites": ["Ba", "Zr", "Zr"], "nearest_dopant_A": 2.0}], "effective_polar_frequency_per_cm": 300, "ions'_part_of_the_permittivity_33": {"linear": 22.8, "between fields of ±1 MV/cm": 22.8}, "with_the_ions_clamped": {"e33_C_per_m2": 0.61, "C33_GPa": 407}, "ions'_part_of_e33_C_per_m2": {"linear": -2.22, "between strains of ±0.5%": -2.23}}}, "tetragonal (P4₂/nmc)": {"orientation": "It has its fourfold axis in the film's plane.", "mean_static_permittivity": {"r²SCAN+rVV10": 54.3, "r²SCAN": 41.2, "PBEsol": 45.4, "LDA": 47.9}, "static_permittivity_normal_to_the_film": {"r²SCAN+rVV10": 66.5, "r²SCAN": 44.9, "PBEsol": 58.0, "LDA": 59.3}, "static_permittivity's_principal_values": {"r²SCAN+rVV10": [20.9, 66.4, 75.7], "r²SCAN": [20.4, 44.8, 58.5], "PBEsol": [23.2, 53.8, 59.1], "LDA": [22.6, 54.1, 67.0]}, "mean_optical_permittivity": {"r²SCAN+rVV10": 5.03, "r²SCAN": 4.97, "PBEsol": 5.47, "LDA": 5.49}, "gap_eV": {"r²SCAN+rVV10": 4.48, "r²SCAN": 4.47, "PBEsol": 3.98, "LDA": 3.94, "HSE06": 5.6}, "lattice_constants_A": {"r²SCAN+rVV10": [5.291, 5.062, 5.109], "r²SCAN": [5.308, 5.074, 5.132], "PBEsol": [5.276, 5.052, 5.097], "LDA": [5.232, 5.017, 5.051]}, "share_of_Hf_and_Zr_with_eight_bonds_of_those_that_vacancies_allow": {"r²SCAN+rVV10": 0.88, "r²SCAN": 0.44, "PBEsol": 0.77, "LDA": 0.88}, "what_explains_them_in_r²SCAN+rVV10": {"angles_deg": [89.1, 90.6, 90.0], "volume_per_cation_site_A3": 34.21, "density_g_per_cm3": 6.027, "by_element": {"Ba": {"coordination": 7.4, "bond_A": 2.59, "bader_charge_e": 1.53, "mean_born_charge_e": 2.83, "shift_against_O_pm_per_MV_per_cm": 12.85}, "Zr": {"coordination": 6.3, "bond_A": 2.141, "bader_charge_e": 2.69, "mean_born_charge_e": 5.4, "shift_against_O_pm_per_MV_per_cm": 15.7}, "O": {"coordination": 3.2, "bond_A": 2.144, "bader_charge_e": -1.35, "mean_born_charge_e": -2.7}}, "mean_stress_in_the_plane_GPa": 0.3, "anions'_mean_tetragonal_shift_along_a_b_c_A": [0.29, 0.01, 0.01], "vacancies'_and_guest_anions'_sites": [{"what": "anion vacancy", "bonded_sites": ["Ba", "Zr", "Zr", "Zr"], "nearest_dopant_A": 2.1}], "effective_polar_frequency_per_cm": 193, "ions'_part_of_the_permittivity_33": {"linear": 61.3, "between fields of ±1 MV/cm": 349.8}}}, "monoclinic (P2₁/c)": {"orientation": "It has its long axis (when stress-free) along the film's normal and its twofold axis in the film's plane.", "mean_static_permittivity": {"r²SCAN+rVV10": 20.2, "r²SCAN": 20.7, "PBEsol": 21.1, "LDA": 19.7}, "static_permittivity_normal_to_the_film": {"r²SCAN+rVV10": 17.0, "r²SCAN": 17.5, "PBEsol": 17.6, "LDA": 16.5}, "static_permittivity's_principal_values": {"r²SCAN+rVV10": [16.6, 21.8, 22.0], "r²SCAN": [17.1, 22.3, 22.7], "PBEsol": [17.3, 22.8, 23.0], "LDA": [16.2, 21.1, 21.8]}, "mean_optical_permittivity": {"r²SCAN+rVV10": 4.9, "r²SCAN": 4.86, "PBEsol": 5.31, "LDA": 5.3}, "gap_eV": {"r²SCAN+rVV10": 4.21, "r²SCAN": 4.18, "PBEsol": 3.63, "LDA": 3.65, "HSE06": 5.29}, "lattice_constants_A": {"r²SCAN+rVV10": [5.291, 5.062, 5.284], "r²SCAN": [5.308, 5.074, 5.318], "PBEsol": [5.276, 5.052, 5.293], "LDA": [5.232, 5.017, 5.242]}, "what_explains_them_in_r²SCAN+rVV10": {"angles_deg": [98.3, 90.1, 90.0], "volume_per_cation_site_A3": 35.02, "density_g_per_cm3": 5.888, "by_element": {"Ba": {"coordination": 5.8, "bond_A": 2.558, "bader_charge_e": 1.54, "mean_born_charge_e": 2.9, "shift_against_O_pm_per_MV_per_cm": 0.63}, "Zr": {"coordination": 6.6, "bond_A": 2.139, "bader_charge_e": 2.68, "mean_born_charge_e": 5.29, "shift_against_O_pm_per_MV_per_cm": 0.5}, "O": {"coordination": 3.3, "bond_A": 2.14, "bader_charge_e": -1.34, "mean_born_charge_e": -2.65}}, "mean_stress_in_the_plane_GPa": -0.8, "vacancies'_and_guest_anions'_sites": [{"what": "anion vacancy", "bonded_sites": ["Ba", "Zr", "Zr"], "nearest_dopant_A": 2.1}], "effective_polar_frequency_per_cm": 341, "ions'_part_of_the_permittivity_33": {"linear": 12.4, "between fields of ±1 MV/cm": 12.4}}}}, "r²SCAN+rVV10_structure_of_the_polar_phase": {"cell_A": [[10.583, 0.0, 0.0], [0.0, 10.125, 0.0], [-0.027, -0.021, 10.22]], "fractional_positions": {"Ba": "0.0078 0.0316 0.0107", "Zr": "0.9808 0.9895 0.5017; 0.0126 0.7599 0.7551; 0.0131 0.7560 0.2492; 0.9837 0.4828 0.9980; 0.9816 0.4962 0.5026; 0.0151 0.2606 0.7394; 0.0093 0.2662 0.2702; 0.7664 0.9880 0.7481; 0.7625 0.9880 0.2504; 0.7397 0.7608 0.0017; 0.7336 0.7583 0.5007; 0.7648 0.4890 0.7512; 0.7634 0.4918 0.2478; 0.7273 0.2560 0.9994; 0.7285 0.2552 0.4978; 0.4842 0.9871 0.9995; 0.4817 0.9876 0.5010; 0.5170 0.7565 0.7509; 0.5147 0.7570 0.2502; 0.4890 0.4943 0.9989; 0.4831 0.4912 0.4977; 0.5162 0.2563 0.7469; 0.5122 0.2564 0.2496; 0.2639 0.9849 0.7530; 0.2639 0.9859 0.2547; 0.2359 0.7534 0.9990; 0.2303 0.7575 0.5014; 0.2651 0.4935 0.7455; 0.2628 0.4908 0.2462; 0.2537 0.2626 0.9870; 0.2361 0.2554 0.4963", "O": "0.8636 0.8526 0.8706; 0.8813 0.8519 0.6239; 0.8654 0.8553 0.3781; 0.8746 0.8411 0.1324; 0.9331 0.5845 0.8212; 0.8145 0.5901 0.5714; 0.9306 0.5872 0.3217; 0.8149 0.5810 0.0662; 0.8665 0.3461 0.8744; 0.8815 0.3570 0.6225; 0.8622 0.3558 0.3769; 0.8878 0.3452 0.1257; 0.9301 0.0904 0.7763; 0.8076 0.0828 0.5511; 0.9353 0.0863 0.3053; 0.7910 0.0923 0.0753; 0.6154 0.8927 0.8767; 0.6313 0.8922 0.6248; 0.6131 0.8913 0.3754; 0.6305 0.8926 0.1257; 0.6822 0.6565 0.8190; 0.5645 0.6582 0.5684; 0.6817 0.6567 0.3201; 0.5680 0.6587 0.0713; 0.6153 0.3934 0.8725; 0.6326 0.3921 0.6238; 0.6126 0.3927 0.3735; 0.6334 0.3912 0.1247; 0.6786 0.1562 0.8183; 0.5622 0.1570 0.5696; 0.6775 0.1586 0.3184; 0.5490 0.1623 0.0661; 0.3698 0.8526 0.8763; 0.3813 0.8548 0.6270; 0.3647 0.8515 0.3770; 0.3869 0.8573 0.1256; 0.4323 0.5914 0.8205; 0.3162 0.5904 0.5695; 0.4298 0.5870 0.3161; 0.3164 0.5842 0.0684; 0.3713 0.3590 0.8670; 0.3843 0.3541 0.6194; 0.3618 0.3548 0.3689; 0.3865 0.3575 0.1199; 0.4245 0.0942 0.8252; 0.3125 0.0881 0.5709; 0.4292 0.0887 0.3215; 0.2906 0.0857 0.0693; 0.1278 0.8810 0.8704; 0.1290 0.8957 0.6247; 0.1132 0.8921 0.3773; 0.1457 0.8692 0.1365; 0.1798 0.6512 0.8219; 0.0654 0.6588 0.5748; 0.1818 0.6535 0.3269; 0.0712 0.6395 0.0786; 0.1206 0.3900 0.8746; 0.1353 0.3921 0.6225; 0.1153 0.3988 0.3760; 0.1314 0.3531 0.1217; 0.1737 0.1525 0.8268; 0.0617 0.1670 0.5524; 0.1781 0.1568 0.3149"}}, "notes_on_the_results": {"doubts": ["In r²SCAN and PBEsol the tetragonal cell has distorted with the cell's own period, and only 44 to 77% of the Hf and Zr that could have eight bonds keep them. That can halve its permittivity.", "The tetragonal phase's ions don't respond linearly to fields of ±1 MV/cm in r²SCAN+rVV10, so its linear values may hold only for much smaller ones.", "The tetragonal phase's atoms moved further after its cell was relaxed, which leaves a stress of 0.4 GPa in PBEsol."]}, "run_times": ["one phase's search with PET-MAD, and its r²SCAN+rVV10 relaxations in our DFT code, 3 runs (95 atoms): 400 to 775 s each on 4 vCPUs (AMD EPYC).", "one phase's search with PET-MAD, and its r²SCAN+rVV10 relaxations in our DFT code, 3 runs (95 atoms): 798 to 1,360 s each on 8 vCPUs (AMD EPYC).", "one phase's r²SCAN+rVV10 relaxations in our DFT code as a clamped film, with starts and steps from PET-MAD, 3 runs (95 atoms): 179 to 281 s each on 8 vCPUs (Intel Xeon).", "r²SCAN+rVV10 relaxations and responses to fields and strains, for 3 phases, in our DFT code (95 atoms): 4,351 s on 16 vCPUs (Intel Xeon 6975P-C).", "the phases relaxed again in r²SCAN, in our DFT code, with steps from PET-MAD (95 atoms): 489 s on 8 vCPUs (AMD EPYC 9755).", "r²SCAN relaxations and responses to fields and strains, for 3 phases, in our DFT code (95 atoms): 1,400 s on 16 vCPUs (AMD EPYC).", "the phases relaxed again in PBEsol, in our DFT code, with steps from PET-MAD (95 atoms): 151 s on 8 vCPUs (AMD EPYC).", "PBEsol relaxations and responses to fields and strains, for 3 phases, in our DFT code (95 atoms): 2,032 s on 16 vCPUs (Intel Xeon Platinum 8488C).", "the phases relaxed again in LDA, in our DFT code, with steps from PET-MAD (95 atoms): 203 s on 8 vCPUs (AMD EPYC 9755).", "LDA relaxations and responses to fields and strains, for 3 phases, in our DFT code (95 atoms): 724 s on 16 vCPUs (AMD EPYC).", "HSE06 single points in our DFT code, with a search for lower electronic states (95 atoms): 1,445 s on 16 vCPUs (Intel Xeon)."]}